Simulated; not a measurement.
{"formula": "CaNiPt2", "space_group": "R-3m", "property": "magnetocrystalline anisotropy and orbital moments", "method": {"name": "r²SCAN with spin–orbit coupling, in the projected form, by second variation, summed by tetrahedra", "program": "dft", "known_error": "On 20 ferromagnetic metals in our tests, given their measured structures and orders, it had the measured easy direction for 16 and the anisotropy constant within a factor of two for 10, but another order can reverse its sign. r²SCAN has no unique form for spins that can tilt. On 60 random magnets with small cells, in the DFT code but with smearing, older PAW data and coarser k-meshes, the spin–orbit part in its multicollinear form, which we trust less, differed from the projected form's by a median of 21%, and had the other sign for 6. In the projected form, second variation came within 10% of self-consistent runs for 56 of the 58 of those that had both."}, "notes": ["With so heavy an element, second variation can be a third off a self-consistent result.", "The anisotropy is for 0 K, and includes the dipolar energy. We haven't tested the orbital moments against measurements."], "caution": "The crystal's structure or ground state is in some doubt; see the notes after the results.", "structure": {"cell": {"a": 5.371, "c": 24.529}, "sites": [["Ca", "3a", 0, 0, 0], ["Ca", "6c", 0, 0, 0.141], ["Ni", "3b", 0, 0, 0.5], ["Ni", "6c", 0, 0, 0.3326], ["Pt", "18h", 0.1664, 0.8336, 0.2512]], "relaxed_in": "r²SCAN", "starting_structure": "a calculated one from the Open Quantum Materials Database"}, "values": {"anisotropy_constant_MJ_per_m3": -0.65, "anisotropy_energy_meV_per_magnetic_atom": -0.27, "easy_plane_at_right_angles_to": "c", "direction_is_clear_of_the_k_point_error": true, "orbital_moments_μB": {"spins along c": {"Ni1": 0.026, "Ni2": 0.02, "Pt": 0.005}, "spins along a": {"Ni1": 0.016, "Ni2": 0.016, "Pt": 0.011}}}, "ground_state": {"method": "r²SCAN", "program": "dft", "energy_above_hull_meV_per_atom": 68, "magnetic_order": "ferrimagnetic", "kind_of_order_is_decided_in_this_method": false}, "notes_on_the_results": {"notes": ["In the calculated order, spins are parallel out to 3.10 Å, and opposed in all of the Ni1–Ni2 pairs at 4.11 Å and in all at 5.12 Å. An element's sites are numbered as they come in the structure. The real crystal's pattern can be another.", "Spin–orbit coupling is added to the collinear state by second variation. In r²SCAN the spin moments within atomic spheres are Ni1 −0.49, Ni2 0.48 μB.", "The spins lie in the plane at right angles to c. Along c they cost 0.274 meV per magnetic atom more, so K = −0.65 MJ/m³, to within about 0.07 from the k-points and how they are summed.", "In meV per magnetic atom, the energy along a less that along c is made of −0.264 from spin–orbit coupling in second variation with smearing, −0.009 from removing the smearing and −0.001 from the dipolar fields between the atoms (without a sample's shape). Half the change in each element's spin–orbit energy is Ca +0.002, Ni +0.090, Pt −0.313. That splits what two elements cause together equally between them, and would add up to the first part if second order were exact.", "Orbital moments are means over a site's atoms, projected on orthogonalised (Löwdin) atomic orbitals, in second variation, and positive where parallel to the atom's spin.", "The dipolar part is summed over the spin density of the run without spin–orbit coupling. It leaves out each atom's field on itself, taking an atom to be all the points that lie nearest to it.", "In its projected form, r²SCAN sees the spin density only along the direction that is being tested, so a tilt of the spins away from that direction has no exchange field.", "The moments in this calculation differ from the ground state's by up to 0.11 μB, so it may be in another electronic state, with another anisotropy.", "The finest k-mesh has 1,568 points. The directions' energies are summed on it by tetrahedra, which have no smearing but converge more slowly with the k-mesh. The density, the spin and orbital moments and the elements' shares have a Gaussian smearing of 0.1 eV. The PAW data and the cutoff, of 627 eV, are the defaults of the DFT code.", "The remaining notes are on the crystal's structure and ground state.", "DFT often gives a metal weak moments that the real one lacks, so this one's may not be real."]}, "run_times": {"this_property": ["r²SCAN single point (12 atoms, 196 k-points, spin-polarised): 1.8 min on 4 vCPUs (Intel Xeon).", "NumPy and SciPy, dipolar sum over the spin density: 14 s on 4 vCPUs (Intel Xeon).", "r²SCAN single point with force-theorem magnetic anisotropy, continued from the converged state (12 atoms, 196 k-points, 1,568-point k-mesh for the non-self-consistent bands, spin-polarised): 9.7 min on 4 vCPUs (Intel Xeon).", "Together these used 47 vCPU-minutes."]}}